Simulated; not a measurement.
{"formula": "BaAgBi0.5P0.5", "space_group": "P6_3/mmc", "property": "random alloy", "of": {"alloy": "BaAgBi1-xPx", "x": 0.5}, "method": {"name": "r²SCAN+rVV10 on a special quasirandom cell of 90 atoms, at 0 K and without the entropy of mixing; the gap is HSE06's without spin–orbit coupling, self-consistent on one k-point, plus what a dense mesh adds in the end members, and with degenerate band edges averaged", "program": "The DFT code, and icet 4.0 for the arrangement", "known_error": "In our tests on 56 compounds of Tl, Pb or Bi, HSE06 without spin–orbit coupling missed the measured gap by 0.5 eV on average, and was usually too wide."}, "notes": ["The distances are means over each shared site's 3 nearest atoms.", "The formation energy is relative to bcc Ba, fcc Ag, rhombohedral Bi and black P (measured enthalpies usually start from red P or else from white P, which lies higher)."], "structure": {"cell": {"a": 4.718, "c": 9.1}, "sites": [["Ba", "2a", 0, 0, 0], ["Ag", "2c", "1/3", "2/3", 0.25], [{"Bi": 0.5, "P": 0.5}, "2d", "1/3", "2/3", 0.75]], "relaxed_in": "r²SCAN+rVV10", "starting_structure": "one between the relaxed BaAgBi and BaAgP, both begun in the structure of BaAgBi, which is a measured one from the Crystallography Open Database"}, "values": {"band_gap_eV": 0.51, "band_gap_with_spin_orbit_eV": null, "gap_type": "direct", "valence_top_at": "Γ", "conduction_bottom_at": "Γ", "gaps_to_the_conduction_edge_at_other_points_eV": {"M": 0.58}, "bowing_at_this_x_eV": null, "end_members_gaps_in_this_structure_eV": {"BaAgP": 0.74}, "mixing_energy_meV_per_atom": 28.6, "interaction_parameter_eV_per_shared_site": 0.343, "formation_energy_eV_per_atom": -0.813, "density_g_per_cm3": 6.91, "volume_Å3_per_atom": 29.24, "volume_above_vegards_law_percent": 0.6, "mean_nearest_neighbour_distances_Å": {"Ag–Bi": 2.86, "Ag–P": 2.6}}, "ground_state": {"method": "r²SCAN+rVV10", "program": "dft", "energy_above_hull_meV_per_atom": 29}, "notes_on_the_results": {"notes": ["The gap with spin–orbit coupling has no value, since the coupling may have inverted r²SCAN+rVV10's bands, whose gap is 0.26 eV without it. Taken as it stands, the coupling's change of −0.24 eV would give 0.27 eV.", "The bowing has no value, since BaAgBi has no gap in this structure.", "The structure is the supercell's average, in BaAgBi's symmetry, and the atoms lie up to 0.33 Å from its sites. A learned potential took the relaxation's first steps, and DFT finished it."]}, "run_times": {"this_property": ["r²SCAN+rVV10 single point, 5 runs (6 atoms): from 7 s (196 k-points, spin-polarised, light settings) to 19 s (600 k-points) on 4 vCPUs, summing to 61 s.", "r²SCAN+rVV10 relaxation (6 atoms, 256 k-points, 4 steps): 15 s on 4 vCPUs (Intel Xeon).", "r²SCAN+rVV10 single point with band energies, 2 runs (6 atoms, 320 k-points): 9 s (bands at 108 k-points) and 9 s (bands at 308 k-points) on 16 vCPUs (AMD EPYC).", "r²SCAN+rVV10 single point with band energies, 2 runs (6 atoms, 320 k-points): 9 s (bands at 6 k-points) and 11 s (bands at 9 k-points) on 4 vCPUs (AMD EPYC).", "r²SCAN+rVV10 single point with density of states (6 atoms, 144 k-points, 1,152-point k-mesh for the density of states): 18 s on 4 vCPUs (AMD EPYC).", "r²SCAN+rVV10+SOC single point with density of states (6 atoms, 144 k-points, 1,152-point k-mesh for the density of states): 16 s on 16 vCPUs (AMD EPYC).", "r²SCAN+rVV10+SOC single point with band energies (6 atoms, 144 k-points, bands at 9 k-points): 6 s on 16 vCPUs (AMD EPYC).", "The learned potential PET-MAD, first guess at the structure, which DFT may not use (6 atoms): 12 s on 4 vCPUs (AMD EPYC).", "r²SCAN+rVV10 single point, 5 runs (6 atoms): from 12 s (600 k-points) to 17 s (120 k-points) on 4 vCPUs (Intel Xeon), summing to 69 s.", "r²SCAN+rVV10 relaxation (6 atoms, 196 k-points, 4 steps): 11 s on 4 vCPUs (Intel Xeon).", "r²SCAN+rVV10 relaxation (90 atoms, 2×2×2 k-mesh, 4 steps): 2.8 min on 16 vCPUs (Intel Xeon).", "r²SCAN+rVV10 single point with band energies, 3 runs (6 atoms): from 6 s (15 k-points, bands at 2 k-points) to 14 s (196 k-points, bands at 77 k-points) on 4 vCPUs (Intel Xeon), summing to 29 s.", "r²SCAN+rVV10 single point with band energies (90 atoms, 1 k-point, bands at 4 k-points): 38 s on 16 vCPUs (Intel Xeon).", "The learned potential PET-MAD, relaxations of the shaken end members, with the choice of their supercell (90 atoms): 50 s on 4 vCPUs (AMD EPYC).", "HSE06 single point with band energies, 3 runs (6 atoms, bands at 2 k-points): from 22 s to 37 s (both of those: 108 k-points) on 16 vCPUs (Intel Xeon), summing to 83 s.", "icet and the learned potential PET-MAD, search for a special quasirandom structure, and its relaxation to start DFT from (90 atoms): 31 s on 4 vCPUs (Intel Xeon).", "r²SCAN+rVV10+SOC single point with band energies (6 atoms, 15 k-points, bands at 2 k-points): 16 s on 4 vCPUs (Intel Xeon).", "r²SCAN+rVV10+SOC single point with band energies (90 atoms, 1 k-point, bands at 1 k-point): 3.4 min on 16 vCPUs (Intel Xeon).", "HSE06 single point with unfolded bands (90 atoms, 1 k-point, bands at 2 k-points): 46 min on 32 vCPUs (Intel Xeon).", "Together these used 27 vCPU-hours.", "Of these, the runs added for a random alloy's supercell (methods run: r²SCAN+rVV10, a learned potential, HSE06, r²SCAN+rVV10+SOC) used 27 vCPU-hours.", "A calculation may also rest on runs that weren't added for it.", "Its runs, timed or not, include those on its pure end members."]}}